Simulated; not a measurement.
{"conductor": "VSi2 (C40)", "space_group": "P6_222 (180)", "shape": "a free-standing (10-11) film with both faces ending in Si that, as cut, lies 0.60 Å above the next layer, of Si", "atoms_in_the_bare_cut's_repeat": "V6Si14", "nominal_thickness_nm_at_r²SCAN's_lattice": 0.74, "series": ["The (10-11) films of VSi2 (C40) with both faces ending in Si that, as cut, lies 0.60 Å above the next layer, of Si", "Conductors' bare films of about 0.7 nm in thickness"], "about": "The ballistic conductance counts the channels that are open along the current, with the atoms at rest. It's the most that this perfect periodic structure could pass, with ideal contacts, and isn't a resistivity: a real line conducts far less once it's longer than a mean free path, and roughness can scatter its surface's states most.", "method": "Plane-wave PAW DFT in VASP, in r²SCAN, PBEsol and RPBE, at 450 eV, with the datasets Si and V_pv, about 15 Å of vacuum and no dipole correction. The structure is r²SCAN's, and in PBEsol and RPBE it's scaled evenly to that method's own bulk volume, without being relaxed again. The self-consistent run, which gives the work function, has a Gaussian smearing of 0.06 eV, and k-points that span 60 Å or more. In its fixed potential we took the bands and their slopes at 80 k-points in r²SCAN. Our own script then continued each level linearly across its cell of that mesh, found the chemical potential at 300 K, and averaged the number of open channels over the electrons' energies. The bulk's values are calculated likewise, along the same direction. The nominal thickness is that of a layer that holds the conductor's atoms at the bulk's mean volume for an atom. The excess energy is at 0 K, over as much of the bulk crystal as its atoms make, with the rest as diamond Si. That is a lower bound, as the conductor may form a richer compound before it can stand beside that element. 1 fΩ m² is 10⁻¹⁵ Ω m², and one quantum is 77.5 µS.", "structure_found_by": "It's a flat cut through the crystal. It keeps r²SCAN's bulk lattice along its plane, in the shortest repeat. PBEsol relaxed all its atoms, both as cut and from a shaken start with no symmetry. The shaken one ended no lower, to within 7 meV, so r²SCAN then relaxed the other. Longer repeats and other packings weren't searched, so it needn't be the lowest form, and a real film might reconstruct or break up. r²SCAN's relaxation has 0.1 eV of smearing, and k-points that span 40 Å or more. With those it also tried a start with parallel moments and one with mixed signs. The cell is 0.015 eV lower with moments, so it was relaxed again with them, and the other methods start from those. Each method's final run also started from larger moments, whose state is taken, with no further relaxation, if it's over 3 meV lower. Another magnetic order may be lower still.", "tests": "Our sums gave free electrons' exact conductance within 1% in one, two and three dimensions, but they can miscount at a node or a small gap, usually upwards, unless the mesh there is very fine. Several metals' bulk conductances are within about 1% of those that a second code, our DFT code, gave by another method, and CoSi's and CuAl2's within 3%. A finer mesh moved most tested bulks' by at most about 1%. In seven films, of Cu, Ru, Mo, NiAl, MoP, CoSi and NbAs, a cutoff of 600 eV, 5 Å more vacuum, denser k-points or a finer mesh for the bands moved r²SCAN's conductance by at most 1.1%, its excess energy by 0.4% and its work function by 0.03 eV (0.7%). ", "lab_check": "The conductance hasn't been checked against measurements. The work functions missed our check, on 24 clean faces of ten elements, in films of 1.5 nm or more, against Derry, Kern and Worth's recommended values (as arXiv:1902.07811 quotes them). On average r²SCAN's were 0.28 eV (5.9%) off, PBEsol's 0.20 eV (4.2%) and RPBE's 0.41 eV (8.7%), mostly too low, where our mark was 5%. Their changes between faces were 38 to 43% off, against a mark of 35%, though about 89% had the right sign.", "doubts": ["Some of these results are doubtful; see the notes after them."], "results": {"r²SCAN": {"ballistic_conductance_along": {"[1-210]": {"in_quanta_of_2e2_over_h_per_nm_of_width": 2.12, "per_area_of_the_cross_section_per_fOhm_m2": 0.222, "the_bulk's_per_fOhm_m2": 0.408, "over_the_bulk's": 0.543, "quanta_with_the_chemical_potential_shifted_by_eV": {"-0.2": 2.76, "-0.1": 2.34, "+0.1": 2.31, "+0.2": 2.29}, "percent_in_the_up_spin": 32}, "[11-2-3]": {"in_quanta_of_2e2_over_h_per_nm_of_width": 2.01, "per_area_of_the_cross_section_per_fOhm_m2": 0.21, "the_bulk's_per_fOhm_m2": 0.439, "over_the_bulk's": 0.479, "quanta_with_the_chemical_potential_shifted_by_eV": {"-0.2": 2.83, "-0.1": 2.44, "+0.1": 2.42, "+0.2": 2.6}, "percent_in_the_up_spin": 38}}, "density_of_states_at_the_chemical_potential_per_eV_and_atom_of_the_conductor": 0.488, "the_bulk's_density_of_states": 0.635, "work_function_eV": 5.05, "excess_energy_eV_per_atom": 0.465, "excess_energy_per_nominal_surface_J_m2": 2.21, "moments_in_the_atoms'_spheres_muB": {"least": -0.02, "most": 0.53, "sum": 1.5}}, "PBEsol": {"lengths_scaled_by": 0.9987, "ballistic_conductance_along": {"[1-210]": {"in_quanta_of_2e2_over_h_per_nm_of_width": 2.74, "per_area_of_the_cross_section_per_fOhm_m2": 0.287, "the_bulk's_per_fOhm_m2": 0.43, "over_the_bulk's": 0.668, "quanta_with_the_chemical_potential_shifted_by_eV": {"-0.2": 2.91, "-0.1": 2.81, "+0.1": 1.9, "+0.2": 1.51}}, "[11-2-3]": {"in_quanta_of_2e2_over_h_per_nm_of_width": 2.76, "per_area_of_the_cross_section_per_fOhm_m2": 0.289, "the_bulk's_per_fOhm_m2": 0.469, "over_the_bulk's": 0.615, "quanta_with_the_chemical_potential_shifted_by_eV": {"-0.2": 2.73, "-0.1": 2.69, "+0.1": 2.07, "+0.2": 2.2}}}, "density_of_states_at_the_chemical_potential_per_eV_and_atom_of_the_conductor": 0.806, "the_bulk's_density_of_states": 0.719, "work_function_eV": 5.03, "excess_energy_eV_per_atom": 0.476, "excess_energy_per_nominal_surface_J_m2": 2.27, "moments_in_the_atoms'_spheres_muB": "none"}, "RPBE": {"lengths_scaled_by": 1.0118, "ballistic_conductance_along": {"[1-210]": {"in_quanta_of_2e2_over_h_per_nm_of_width": 2.71, "per_area_of_the_cross_section_per_fOhm_m2": 0.28, "the_bulk's_per_fOhm_m2": 0.417, "over_the_bulk's": 0.672, "quanta_with_the_chemical_potential_shifted_by_eV": {"-0.2": 2.92, "-0.1": 2.8, "+0.1": 1.89, "+0.2": 1.66}, "percent_in_the_up_spin": 44}, "[11-2-3]": {"in_quanta_of_2e2_over_h_per_nm_of_width": 2.59, "per_area_of_the_cross_section_per_fOhm_m2": 0.268, "the_bulk's_per_fOhm_m2": 0.448, "over_the_bulk's": 0.599, "quanta_with_the_chemical_potential_shifted_by_eV": {"-0.2": 2.67, "-0.1": 2.66, "+0.1": 2.17, "+0.2": 2.38}, "percent_in_the_up_spin": 49}}, "density_of_states_at_the_chemical_potential_per_eV_and_atom_of_the_conductor": 0.795, "the_bulk's_density_of_states": 0.732, "work_function_eV": 4.89, "excess_energy_eV_per_atom": 0.406, "excess_energy_per_nominal_surface_J_m2": 1.88, "moments_in_the_atoms'_spheres_muB": {"least": 0.0, "most": 0.14, "sum": 0.4}}}, "agreement_on_the_conductance_per_area": {"[1-210]": {"range_across_methods_as_percent_of_their_mean": 25, "it_is": "below the bulk's in every method"}, "[11-2-3]": {"range_across_methods_as_percent_of_their_mean": 31, "it_is": "below the bulk's in every method"}}, "inside_the_film": {"about": "In r²SCAN. The shares of the conductance along [1-210] weigh each state by its projections on the atoms' spheres, which favour d orbitals.", "layers": 16, "spacings_of_the_top_layers_in_the_bulk_and_here_A": [[0.028, 0.041], [0.57, 0.605], [0.521, 0.468]], "percent_of_the_conductance_by_layer_from_the_top": [["Si", 1.5], ["Si", 2.1], ["Si", 2.1], ["VSi", 14.1], ["V", 14.0], ["VSi", 14.9], ["Si", 0.6], ["Si", 0.6], ["Si", 0.6], ["Si", 0.6], ["VSi", 14.9], ["V", 14.0], ["VSi", 14.1], ["Si", 2.1], ["Si", 2.1], ["Si", 1.5]]}, "structure_in_r²SCAN": {"repeat_A": [[4.5326, 0.0, 0.0], [2.2663, 7.4414, 0.0]], "currents'_directions": {"[1-210]": [1.0, 0.0, 0.0], "[11-2-3]": [0.291, -0.957, 0.0]}, "atoms_A": [["Si", 3.44, 4.327, 7.504], ["Si", 3.404, 6.744, 7.544], ["Si", 2.341, 9.04, 8.149], ["Si", 1.111, 6.184, 8.589], ["V", 1.144, 3.767, 8.645], ["V", 4.542, 8.313, 9.186], ["V", 3.369, 5.544, 9.831], ["Si", -1.16, 3.076, 9.696], ["Si", 2.246, 7.647, 10.24], ["Si", 3.33, 9.785, 10.803], ["Si", 1.064, 4.818, 10.897], ["Si", 4.512, 6.956, 11.46], ["Si", 3.373, 4.085, 12.004], ["V", 1.103, 9.058, 11.869], ["V", 2.276, 6.289, 12.514], ["V", 1.144, 3.394, 13.055], ["Si", 3.377, 8.419, 13.111], ["Si", 0.075, 5.562, 13.551], ["Si", 1.138, 7.858, 14.156], ["Si", -1.093, 2.834, 14.196]], "their_moments_muB": [-0.02, 0.02, 0.01, 0.0, 0.52, 0.06, 0.12, -0.01, -0.01, -0.01, -0.01, -0.01, -0.01, 0.12, 0.06, 0.52, 0.0, 0.01, 0.02, -0.02]}, "notes_on_the_results": {"doubts": ["It has moments in r²SCAN, unlike the bulk in these runs. r²SCAN tends to overestimate a metal's moments, so they may be too large or spurious.", "The methods differ by over half on the largest moment, which is part of their spread."]}, "run_times": ["r²SCAN relaxation of a bulk crystal, in VASP, 4 runs (2 to 9 atoms): 14 to 182 s each on 16 vCPUs (AMD EPYC, Intel Xeon).", "r²SCAN bands of a bulk crystal, in VASP (9 atoms): 498 s on 32 vCPUs (AMD EPYC).", "PBEsol relaxation of a bulk crystal, in VASP, 4 runs (2 to 9 atoms): 5 to 96 s each on 16 vCPUs (AMD EPYC, Intel Xeon).", "PBEsol bands of a bulk crystal, in VASP (9 atoms): 171 s on 32 vCPUs (AMD EPYC).", "RPBE relaxation of a bulk crystal, in VASP, 4 runs (2 to 9 atoms): 10 to 122 s each on 16 vCPUs (AMD EPYC, Intel Xeon).", "RPBE bands of a bulk crystal, in VASP (9 atoms): 220 s on 32 vCPUs (AMD EPYC).", "PBEsol relaxation of a film, in VASP, 2 runs (20 atoms): 388 to 630 s each on 32 vCPUs (AMD EPYC, Intel Xeon).", "r²SCAN relaxation of a film, in VASP, 2 runs (20 atoms): 491 to 1,183 s each on 32 vCPUs (AMD EPYC, Intel Xeon).", "r²SCAN single point of a film, in VASP, 3 runs (20 atoms): 576 to 1,559 s each on 32 vCPUs (AMD EPYC, Intel Xeon).", "r²SCAN bands of a film, in VASP (20 atoms): 3,224 s on 32 vCPUs (AMD EPYC).", "r²SCAN single point of a bulk crystal, in VASP, 2 runs (2 to 9 atoms): 27 to 3,686 s each on 16 vCPUs (AMD EPYC, Intel Xeon).", "PBEsol bands of a film, in VASP (20 atoms): 1,274 s on 32 vCPUs (AMD EPYC).", "PBEsol single point of a film, in VASP (20 atoms): 818 s on 32 vCPUs (Intel Xeon).", "PBEsol single point of a bulk crystal, in VASP, 2 runs (2 to 9 atoms): 9 to 938 s each on 16 vCPUs (AMD EPYC, Intel Xeon).", "RPBE bands of a film, in VASP (20 atoms): 1,295 s on 32 vCPUs (AMD EPYC).", "RPBE single point of a film, in VASP (20 atoms): 367 s on 32 vCPUs (Intel Xeon).", "RPBE single point of a bulk crystal, in VASP, 2 runs (2 to 9 atoms): 9 to 2,083 s each on 16 vCPUs (AMD EPYC, Intel Xeon)."]}